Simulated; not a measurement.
{"material": "amorphous SiO₂/largely crystalline HfO₂ with an oxide layer of 50% La and 50% Mo", "family": "dipole layers between amorphous silica and largely crystalline hafnia", "design": {"dopant": "La", "codopant": "Mo", "share": 50}, "added_cations_1e14_per_cm2": {"La": 3.63, "Mo": 3.63}, "method": "Learned potentials made this structure. NEP89 quenched the two films, and PET-MAD relaxed them, and then, with every mass set to 25 u, melted the middle of the stack at 5000 K, held it at 3200 K for 4.5 ps, cooled it to 1400 K in 9 ps and then to 100 K, and relaxed it. r²SCAN at 500 eV (PAW, Γ point, dipole correction) then relaxed it for up to 12 steps, towards 0.12 eV/Å. Atoms tagged 0 stayed where the potentials put them, and those tagged 2 moved as one body. The undoped stacks' and crystalline oxides' values were calculated beforehand in the DFT code, with the same PAW files. A threshold shift is the vacuum step of a blank, which is the same stack with a layer of HfO₂, less this stack's.", "check_against_measurements": "This method missed its check: for six elements, differences between mean shifts were 0.32 V off, where 0.25 was allowed and predicting no change gives 0.44. That supports a large change's direction, and not its size. The other quantities are unchecked. No measured shift was compared for Mo.", "limits": "There is no silicon channel, gate metal or fixed charge, and the layer was put at the interface by hand. The potentials have no explicit long-range electrostatics. PET-MAD's energies favour large dipoles more than r²SCAN's do, so it probably exaggerates differences between layers. The slab's free faces can set its gap. The melt's height is fixed by an assumed volume for each oxide, which the added thickness mostly repeats.", "note": "This is one small glass. Its step scatters from glass to glass by 0.6 to 1.2 V, depending on the layer, so only the mean of many is a prediction. A state's shares are as the DFT code divides it among the atoms, and another division would give other shares.", "zero_of_the_shifts": "The blank only adds HfO₂ to HfO₂, which should shift nothing, yet its vacuum step lies 0.26 ± 0.05 V from that of the stack with no layer, for an unknown cause. So the zero of these shifts is unsure by about that much, and those from the blank were mostly more negative than the measured ones.", "threshold_shift_of_all_cells_V": {"mean": -0.446, "standard_error": 0.066, "cells": 127, "mean_from_the_stack_with_no_layer": -0.179}, "r2SCAN": {"vacuum_step_hafnia_less_silica_eV": -1.133, "slab_gap_eV": 2.231, "highest_filled_state_shares": {"Si": 0.0, "O": 0.94, "Hf": 0.03, "La": 0.02, "Mo": 0.01}, "lowest_empty_state_shares": {"Si": 0.0, "O": 0.35, "Hf": 0.06, "La": 0.0, "Mo": 0.59}, "threshold_shift_V": -0.263, "largest_force_left_eV_per_angstrom": 0.084, "dopants": {"La": {"effective_coordination_number": 4.99, "oxygen_bond_angstrom": 2.4, "share_of_its_oxygens_on_Si": 0.45, "share_of_its_oxygens_on_Hf": 0.25}, "Mo": {"effective_coordination_number": 4.37, "oxygen_bond_angstrom": 1.808, "share_of_its_oxygens_on_Si": 0.05, "share_of_its_oxygens_on_Hf": 0.63}}, "Si_O_Si_bridges": 44, "oxygens_on_one_Si": 8, "O_O_bonds": 0}, "structure_from_the_learned_potentials": {"cell_angstrom": [10.5, 10.5, 30.0], "elements": "Si O O Si O O O O O O O O O O Si O O O O Si O Si O Si O O O Si O O Si O Si Si O O O O O Si O O Si Si Si Si Si O O O O O O Si Si O O O Si Si Si Si O O O O O O Si Si O O O O Hf O O Hf Hf O O Hf O O O O O Hf Hf O O Hf Hf O O Hf O O O O O Hf O O O Hf Hf Hf O O Hf O O O Hf O O O O O O O O Hf O Hf Hf Hf Hf O O O O O O O O Hf Hf Hf Hf O O O O La O O Mo O O La O Mo La Mo O O O Mo La O O O O O O O O O", "tags": "10011111001101001000000010101101100110010001010000011001001111001111100122122122222111111222112121112121222112121222112211221121211122121222111111111111111111111111111111", "positions_angstrom": [[5.954, 5.837, 9.693], [6.033, 1.217, 6.227], [3.886, 8.082, 8.543], [3.537, 6.154, 11.816], [0.647, 2.185, 11.386], [9.899, 6.692, 11.746], [10.412, 0.206, 9.487], [6.996, 4.778, 10.318], [4.447, 2.524, 7.953], [1.002, 2.716, 5.19], [3.726, 7.606, 12.526], [6.761, 2.171, 10.722], [8.086, 0.843, 7.913], [1.368, 8.268, 9.624], [3.244, 1.565, 8.483], [6.092, 9.52, 7.759], [2.053, 6.183, 11.103], [9.304, 9.105, 7.962], [6.905, 5.936, 5.955], [1.547, 9.244, 5.794], [5.449, 5.414, 8.206], [9.769, 4.477, 8.423], [0.288, 3.91, 7.322], [2.596, 6.413, 5.917], [7.652, 8.235, 11.856], [10.462, 9.365, 5.515], [7.944, 9.823, 9.998], [6.982, 0.121, 6.929], [3.603, 4.962, 12.866], [4.658, 6.001, 10.639], [2.14, 1.703, 5.805], [0.531, 4.568, 12.394], [4.408, 8.352, 13.81], [4.805, 9.402, 8.73], [7.857, 9.764, 5.861], [8.829, 3.337, 9.146], [7.543, 1.589, 15.864], [8.753, 5.523, 7.732], [1.642, 5.239, 5.319], [2.098, 1.512, 11.29], [5.622, 3.816, 6.054], [9.032, 7.354, 5.898], [8.516, 5.862, 6.168], [9.251, 8.117, 12.277], [4.952, 2.414, 6.403], [0.747, 9.59, 10.379], [9.152, 8.893, 6.326], [4.192, 6.049, 5.897], [2.104, 0.169, 5.253], [2.278, 7.878, 5.212], [9.487, 4.816, 5.307], [2.908, 2.034, 9.971], [1.978, 10.403, 11.046], [5.515, 5.344, 6.57], [2.284, 7.912, 8.294], [5.454, 9.423, 10.283], [2.138, 6.531, 7.472], [2.01, 1.713, 7.441], [8.953, 10.364, 8.878], [0.527, 5.674, 11.147], [10.252, 3.092, 12.408], [7.806, 3.358, 10.454], [3.814, 0.082, 8.321], [1.738, 9.137, 7.397], [0.093, 5.156, 9.677], [10.199, 9.199, 11.533], [6.728, 7.289, 9.587], [3.072, 1.836, 12.525], [6.947, 8.641, 10.442], [0.465, 4.179, 5.732], [3.65, 2.209, 5.455], [4.832, 9.845, 13.392], [7.325, 10.022, 24.744], [2.077, 3.011, 24.761], [7.575, 8.264, 20.638], [2.077, 10.015, 24.749], [4.52, 6.508, 24.81], [2.039, 8.133, 20.688], [5.949, 3.011, 23.27], [9.764, 3.014, 24.807], [7.324, 3.018, 24.737], [0.704, 10.016, 23.277], [9.766, 6.518, 24.801], [8.611, 2.898, 20.504], [0.902, 9.969, 21.122], [3.468, 9.787, 20.677], [3.821, 1.248, 19.043], [8.414, 6.317, 18.299], [4.994, 2.823, 19.513], [2.076, 6.518, 24.76], [4.52, 3.006, 24.805], [0.706, 3.017, 23.286], [2.355, 4.732, 20.64], [1.337, 0.768, 18.876], [10.089, 4.765, 22.992], [2.516, 8.035, 16.872], [2.113, 8.263, 22.797], [3.544, 8.117, 15.153], [1.57, 9.781, 16.441], [7.305, 6.902, 16.581], [7.361, 8.265, 22.792], [10.232, 9.757, 19.043], [10.088, 8.267, 22.986], [0.892, 6.38, 21.171], [2.116, 4.768, 22.804], [8.619, 8.266, 24.374], [3.369, 1.258, 24.382], [7.568, 1.26, 20.717], [6.129, 8.258, 19.132], [7.363, 4.773, 22.788], [5.057, 9.989, 19.366], [4.52, 10.008, 24.808], [8.397, 6.367, 20.58], [9.766, 10.016, 24.8], [8.616, 1.266, 24.371], [7.36, 1.266, 22.786], [0.705, 3.482, 21.135], [5.912, 6.803, 21.092], [10.088, 1.269, 22.987], [4.833, 1.259, 22.986], [5.517, 3.121, 17.428], [6.04, 2.741, 21.148], [4.838, 4.762, 22.995], [3.368, 8.258, 24.383], [6.217, 9.956, 21.157], [2.752, 0.614, 17.31], [8.616, 4.765, 24.374], [2.338, 0.994, 20.615], [5.95, 10.012, 23.275], [4.86, 0.633, 16.478], [1.018, 6.929, 16.37], [3.746, 9.393, 17.956], [2.113, 1.27, 22.798], [4.836, 8.259, 22.992], [10.418, 2.776, 17.421], [7.326, 6.517, 24.753], [8.886, 8.135, 18.868], [0.707, 6.516, 23.283], [5.955, 6.512, 23.28], [3.372, 4.759, 24.388], [9.414, 4.608, 20.908], [7.862, 5.455, 14.239], [3.237, 2.861, 20.773], [3.384, 6.67, 20.548], [2.177, 1.856, 15.915], [2.928, 3.43, 14.338], [4.091, 6.88, 18.016], [8.734, 10.085, 20.479], [5.096, 6.424, 19.411], [9.472, 0.06, 17.506], [6.343, 1.103, 19.113], [10.297, 0.939, 15.697], [5.255, 2.447, 14.412], [6.556, 6.228, 15.101], [10.252, 6.191, 14.659], [0.447, 4.404, 17.394], [9.435, 8.19, 13.856], [4.327, 4.714, 19.618], [9.839, 5.03, 19.009], [5.877, 2.002, 16.062], [5.352, 1.144, 12.238], [9.404, 5.342, 16.711], [1.782, 4.584, 18.638], [6.55, 5.551, 18.753], [5.861, 7.557, 14.067], [1.271, 8.358, 18.879], [8.797, 3.374, 11.771], [1.25, 4.469, 15.786], [10.35, 2.526, 13.887], [5.311, 5.099, 15.442]]}, "structure_after_r2SCAN": {"cell_angstrom": [10.5, 10.5, 30.0], "elements": "Si O O Si O O O O O O O O O O Si O O O O Si O Si O Si O O O Si O O Si O Si Si O O O O O Si O O Si Si Si Si Si O O O O O O Si Si O O O Si Si Si Si O O O O O O Si Si O O O O Hf O O Hf Hf O O Hf O O O O O Hf Hf O O Hf Hf O O Hf O O O O O Hf O O O Hf Hf Hf O O Hf O O O Hf O O O O O O O O Hf O Hf Hf Hf Hf O O O O O O O O Hf Hf Hf Hf O O O O La O O Mo O O La O Mo La Mo O O O Mo La O O O O O O O O O", "tags": "10011111001101001000000010101101100110010001010000011001001111001111100122122122222111111222112121112121222112121222112211221121211122121222111111111111111111111111111111", "positions_angstrom": [[5.933, 5.763, 9.71], [6.033, 1.217, 6.227], [3.886, 8.082, 8.543], [3.49, 6.062, 11.764], [0.677, 2.186, 11.334], [9.906, 6.687, 11.769], [10.41, 0.2, 9.493], [6.987, 4.701, 10.297], [4.447, 2.524, 7.953], [1.002, 2.716, 5.19], [3.746, 7.568, 12.311], [6.727, 2.063, 10.5], [8.086, 0.843, 7.913], [1.384, 8.266, 9.633], [3.244, 1.565, 8.483], [6.092, 9.52, 7.759], [1.99, 6.069, 11.098], [9.304, 9.105, 7.962], [6.905, 5.936, 5.955], [1.547, 9.244, 5.794], [5.449, 5.414, 8.206], [9.769, 4.477, 8.423], [0.288, 3.91, 7.322], [2.596, 6.413, 5.917], [7.689, 8.244, 11.873], [10.462, 9.365, 5.515], [7.943, 9.776, 9.979], [6.982, 0.121, 6.929], [3.528, 4.955, 12.899], [4.6, 5.806, 10.604], [2.14, 1.703, 5.805], [0.355, 4.48, 12.394], [4.456, 8.218, 13.626], [4.805, 9.402, 8.73], [7.857, 9.764, 5.861], [8.818, 3.303, 9.06], [7.741, 1.003, 15.576], [8.753, 5.523, 7.732], [1.642, 5.239, 5.319], [2.126, 1.52, 11.304], [5.622, 3.816, 6.054], [9.032, 7.354, 5.898], [8.516, 5.862, 6.168], [9.284, 8.124, 12.294], [4.952, 2.414, 6.403], [0.765, 9.594, 10.38], [9.152, 8.893, 6.326], [4.192, 6.049, 5.897], [2.104, 0.169, 5.253], [2.278, 7.878, 5.212], [9.487, 4.816, 5.307], [2.946, 2.017, 9.979], [1.993, 10.406, 11.06], [5.515, 5.344, 6.57], [2.284, 7.912, 8.294], [5.467, 9.406, 10.277], [2.138, 6.531, 7.472], [2.01, 1.713, 7.441], [8.951, 10.36, 8.879], [0.462, 5.597, 11.169], [10.163, 2.95, 12.362], [7.773, 3.264, 10.343], [3.814, 0.082, 8.321], [1.738, 9.137, 7.397], [0.041, 5.146, 9.685], [10.221, 9.203, 11.539], [6.687, 7.229, 9.665], [3.119, 1.837, 12.521], [6.957, 8.601, 10.46], [0.465, 4.179, 5.732], [3.65, 2.209, 5.455], [4.905, 9.713, 13.279], [7.483, 9.569, 24.411], [2.235, 2.558, 24.428], [7.729, 7.854, 20.311], [2.235, 9.562, 24.416], [4.678, 6.054, 24.477], [2.202, 7.682, 20.374], [6.107, 2.558, 22.937], [9.922, 2.561, 24.474], [7.482, 2.565, 24.404], [0.862, 9.563, 22.944], [9.924, 6.065, 24.468], [8.775, 2.463, 20.189], [1.07, 9.515, 20.808], [3.626, 9.327, 20.32], [3.975, 0.839, 18.733], [8.522, 5.906, 18.002], [5.156, 2.405, 19.188], [2.235, 6.065, 24.427], [4.678, 2.552, 24.472], [0.864, 2.564, 22.953], [2.493, 4.267, 20.275], [1.471, 0.379, 18.604], [10.248, 4.312, 22.659], [2.587, 7.693, 16.649], [2.271, 7.81, 22.465], [3.569, 7.871, 14.92], [1.631, 9.446, 16.192], [7.477, 6.653, 16.28], [7.519, 7.812, 22.46], [10.38, 9.354, 18.752], [10.246, 7.814, 22.653], [1.022, 5.931, 20.84], [2.274, 4.315, 22.472], [8.777, 7.813, 24.042], [3.527, 0.805, 24.05], [7.721, 0.834, 20.38], [6.278, 7.821, 18.802], [7.521, 4.32, 22.455], [5.207, 9.562, 19.004], [4.678, 9.555, 24.475], [8.498, 5.934, 20.252], [9.924, 9.563, 24.467], [8.774, 0.813, 24.038], [7.518, 0.813, 22.453], [0.854, 3.04, 20.804], [6.028, 6.362, 20.752], [10.246, 0.816, 22.654], [4.991, 0.806, 22.653], [5.764, 2.705, 17.133], [6.2, 2.301, 20.818], [4.996, 4.309, 22.662], [3.527, 7.804, 24.05], [6.368, 9.522, 20.817], [2.853, 0.276, 17.001], [8.774, 4.312, 24.042], [2.508, 0.558, 20.298], [6.109, 9.558, 22.942], [4.976, 0.258, 16.142], [1.076, 6.564, 16.198], [3.886, 9.039, 17.605], [2.271, 0.817, 22.465], [4.995, 7.806, 22.659], [10.492, 2.345, 17.049], [7.484, 6.064, 24.421], [9.065, 7.713, 18.578], [0.865, 6.063, 22.95], [6.113, 6.059, 22.947], [3.53, 4.306, 24.055], [9.559, 4.185, 20.586], [7.854, 5.276, 13.905], [3.407, 2.436, 20.467], [3.523, 6.196, 20.229], [2.369, 1.599, 15.686], [3.312, 3.37, 14.454], [4.184, 6.521, 17.731], [8.894, 9.659, 20.197], [5.222, 6.001, 19.086], [9.562, -0.289, 17.292], [6.506, 0.671, 18.77], [10.278, 0.444, 15.35], [5.547, 2.179, 14.206], [6.603, 6.017, 14.855], [10.25, 6.019, 14.508], [0.512, 3.966, 17.061], [9.505, 8.204, 13.868], [4.446, 4.272, 19.209], [9.958, 4.609, 18.691], [6.11, 1.542, 15.804], [5.328, 1.011, 12.015], [9.428, 4.888, 16.416], [1.883, 4.092, 18.285], [6.663, 5.124, 18.386], [5.876, 7.363, 13.873], [1.45, 7.96, 18.577], [8.735, 3.196, 11.66], [1.269, 4.155, 15.439], [10.129, 2.237, 13.768], [5.381, 4.862, 15.27]]}, "run_times": ["melt and quench of 2 cells with the learned potential PET-MAD, 64 runs (170 atoms): 2,538 to 6,444 s each on 4 vCPUs (AMD EPYC, Intel Xeon).", "r²SCAN relaxation, 128 runs (170 atoms): 143 to 1,009 s each on 16 vCPUs (AMD EPYC, Intel Xeon).", "HSE06 single point, 4 runs (170 atoms): 505 to 1,265 s each on 16 vCPUs (AMD EPYC, Intel Xeon)."]}